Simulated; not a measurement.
{"formula": "Sr2MgMoO6", "space_group": "P2_1/c", "property": "refractive index and optical absorption", "method": {"name": "r²SCAN by independent particles, moved to HSE06's gap, without excitons, local fields, phonons or spin–orbit coupling", "program": "dft", "known_error": "In our tests on 54 crystals with direct gaps over 1.2 eV, it missed the refractive index measured below the gap by 3% on average, while Abbe numbers were about a quarter too high, and absorption near the edge was often only half the measured."}, "notes": ["The onsets share the error of HSE06's gap. In our tests on 25 oxides of early transition metals to which it gave 2 to 4 eV, HSE06 missed the measured gap, mostly an edge of absorption, by 0.4 eV on average, and was usually too wide.", "The remaining notes are on the crystal's structure and ground state.", "The gap in r²SCAN is typically 20 to 30% too narrow, by our tests."], "structure": {"cell": {"a": 5.603, "b": 5.577, "c": 9.662, "beta": 125.38}, "sites": [["Sr", "4e", 0.2519, 0.0085, 0.7498], ["Mg", "2a", 0, 0, 0], ["Mo", "2d", 0.5, 0, 0.5], ["O", "4e", 0.2129, 0.003, 0.2593], ["O", "4e", 0.2712, 0.7288, 0.0239], ["O", "4e", 0.2966, 0.2457, 0.0241]], "relaxed_in": "r²SCAN", "starting_structure": "a calculated one from the Alexandria database"}, "values": {"refractive_index_at_long_wavelengths": 2.16, "electronic_permittivity": 4.67, "refractive_index_at_589_nm": 2.25, "birefringence_at_long_wavelengths": 0.006, "birefringence_at_589_nm": 0.005, "abbe_number": 16, "onset_of_direct_absorption_at_1_per_μm_eV": 3.81, "onset_above_band_gap_eV": 0.25, "onset_of_direct_absorption_at_10_per_μm_eV": 4.16, "direct_absorption_at_589_nm_per_μm": 0, "efficiency_of_an_ideal_solar_cell_0.5_μm_thick_by_direct_absorption_percent": 0.4}, "measured": ["The measured optical gap is 2.7 eV, at room temperature, from the onset of optical absorption, for the crystal whose published structure has space group P-1 (quoted by Berger and Neaton, Physical Review B, 2012).", "A measured optical gap includes the effect of vibrations, which usually narrow it, by as much as 1 eV in the widest gaps. The exciton's binding lowers it too, and only some calculations include that. It can lie above a calculated one where the gap is indirect or forbidden, or where it is read from a Tauc plot, which depends on the kind of transition that is assumed."], "ground_state": {"method": "r²SCAN", "program": "dft", "energy_above_hull_meV_per_atom": 0, "magnetic_order": "none"}, "notes_on_the_results": {"notes": ["Every transition is moved up by 0.98 eV, which makes the least direct gap 3.57 eV, as in HSE06. That is also its band gap, to within 0.02 eV.", "The transition across r²SCAN's least direct gap, at Γ, is forbidden or nearly so: its Kane energy 2|p|²/m is under 0.01 eV. The first transition at that point whose mean Kane energy is 1 eV or more lies 0.59 eV higher.", "The polarisations' onsets lie close together: their spread, from where one reaches 1 per μm to where all do, is 0.03 eV.", "Up to 11 eV, the mean ε₂, smoothed by 0.1 eV, has peaks of 8.6 at 4.6 eV and 6.6 at 9.7 eV."]}, "run_times": {"this_property": ["HSE06 single point with band energies (20 atoms, 32 k-points, bands at 4 k-points): 27 s on 16 vCPUs (AMD EPYC).", "r²SCAN single point with independent-particle optics (20 atoms, 72 k-points, 36-point k-mesh for the optics, 166 bands, k·p interpolation between the k-points): 79 s on 4 vCPUs (AMD EPYC).", "r²SCAN single point with independent-particle optics (20 atoms, 72 k-points, 1 k-point for the optics, 61 empty bands): 33 s on 4 vCPUs (AMD EPYC).", "Together these used 15 vCPU-minutes."]}}